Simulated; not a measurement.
{"formula": "RbBS3", "space_group": "P2_1/c", "property": "infrared spectrum", "method": {"name": "r²SCAN, from the harmonic vibrations at Γ and the Born charges", "program": "dft", "known_error": "In our tests of r²SCAN on 200 measured infrared and Raman lines of 41 crystals, half of the frequencies were within 1.6% and nine in ten within 7%, soft ones worst, but no intensity was compared with a measurement."}, "notes": ["By symmetry, the optical modes are 15Ag + 15Bg, seen in Raman spectra alone; and 14Au + 13Bu, seen in infrared spectra alone.", "Only a few kinds of bond are examined in naming a mode's motion, so it may also stretch others.", "The lines are at their harmonic, transverse frequencies. Stability away from Γ wasn't calculated. Intensities are areas, averaged over directions and for a mole of the formula as it's written. A relative one has the largest as 100, and is null where symmetry forbids the line. Brackets give the direction of the field that is absorbed. Only the main shares of the kinetic energy are given.", "The remaining notes are on the crystal's structure and ground state.", "The gap in r²SCAN is typically 20 to 30% too narrow, by our tests."], "values": {"infrared_active_lines": 27, "strongest_line_cm-1": 610, "its_intensity_km_per_mol": 411, "total_intensity_km_per_mol": 928, "highest_polar_longitudinal_frequency_cm-1": 751, "lines": [{"frequency_cm-1": 37, "symmetry": "Au (∥ b)", "relative_intensity": 0, "raman_active": false, "kinetic_energy": "Rb 82%, S 18%"}, {"frequency_cm-1": 40, "symmetry": "Ag", "relative_intensity": null, "raman_active": true, "kinetic_energy": "S 76%"}, {"frequency_cm-1": 47, "symmetry": "Ag", "relative_intensity": null, "raman_active": true, "kinetic_energy": "Rb 72%, S 25%"}, {"frequency_cm-1": 49, "symmetry": "Bg", "relative_intensity": null, "raman_active": true, "kinetic_energy": "Rb 91%"}, {"frequency_cm-1": 50, "symmetry": "Au (∥ b)", "relative_intensity": 0, "raman_active": false, "kinetic_energy": "Rb 88%"}, {"frequency_cm-1": 51, "symmetry": "Ag", "relative_intensity": null, "raman_active": true, "kinetic_energy": "Rb 58%, S 37%"}, {"frequency_cm-1": 56, "symmetry": "Bu (⊥ b)", "relative_intensity": 7, "raman_active": false, "kinetic_energy": "Rb 55%, S 40%"}, {"frequency_cm-1": 57, "symmetry": "Bg", "relative_intensity": null, "raman_active": true, "kinetic_energy": "Rb 91%"}, {"frequency_cm-1": 64, "symmetry": "Ag", "relative_intensity": null, "raman_active": true, "kinetic_energy": "Rb 83%"}, {"frequency_cm-1": 66, "symmetry": "Bg", "relative_intensity": null, "raman_active": true, "kinetic_energy": "S 51%, Rb 49%"}, {"frequency_cm-1": 73, "symmetry": "Bu (⊥ b)", "relative_intensity": 4, "raman_active": false, "kinetic_energy": "Rb 79%, S 19%"}, {"frequency_cm-1": 77, "symmetry": "Bg", "relative_intensity": null, "raman_active": true, "kinetic_energy": "S 55%, Rb 42%"}, {"frequency_cm-1": 81, "symmetry": "Au (∥ b)", "relative_intensity": 0, "raman_active": false, "kinetic_energy": "S 68%, Rb 32%"}, {"frequency_cm-1": 88, "symmetry": "Ag", "relative_intensity": null, "raman_active": true, "kinetic_energy": "Rb 68%, S 29%"}, {"frequency_cm-1": 91, "symmetry": "Au (∥ b)", "relative_intensity": 8, "raman_active": false, "kinetic_energy": "Rb 53%, S 42%"}, {"frequency_cm-1": 93, "symmetry": "Bg", "relative_intensity": null, "raman_active": true, "kinetic_energy": "S 68%, Rb 23%"}, {"frequency_cm-1": 94, "symmetry": "Bu (⊥ b)", "relative_intensity": 6, "raman_active": false, "kinetic_energy": "Rb 73%, S 24%"}, {"frequency_cm-1": 127, "symmetry": "Bu (⊥ b)", "relative_intensity": 0, "raman_active": false, "kinetic_energy": "S 94%"}, {"frequency_cm-1": 129, "symmetry": "Ag", "relative_intensity": null, "raman_active": true, "kinetic_energy": "S 97%"}, {"frequency_cm-1": 144, "symmetry": "Au (∥ b)", "relative_intensity": 0, "raman_active": false, "kinetic_energy": "S 97%"}, {"frequency_cm-1": 147, "symmetry": "Bg", "relative_intensity": null, "raman_active": true, "kinetic_energy": "S 95%"}, {"frequency_cm-1": 185, "symmetry": "Ag", "relative_intensity": null, "raman_active": true, "kinetic_energy": "S 96%"}, {"frequency_cm-1": 185, "symmetry": "Bu (⊥ b)", "relative_intensity": 0, "raman_active": false, "kinetic_energy": "S 97%"}, {"frequency_cm-1": 227, "symmetry": "Au (∥ b)", "relative_intensity": 0, "raman_active": false, "kinetic_energy": "S 99%"}, {"frequency_cm-1": 229, "symmetry": "Bg", "relative_intensity": null, "raman_active": true, "kinetic_energy": "S 99%"}, {"frequency_cm-1": 238, "symmetry": "Bu (⊥ b)", "relative_intensity": 0, "raman_active": false, "kinetic_energy": "S 94%"}, {"frequency_cm-1": 241, "symmetry": "Ag", "relative_intensity": null, "raman_active": true, "kinetic_energy": "S 94%"}, {"frequency_cm-1": 244, "symmetry": "Bu (⊥ b)", "relative_intensity": 0, "raman_active": false, "kinetic_energy": "S 94%"}, {"frequency_cm-1": 245, "symmetry": "Ag", "relative_intensity": null, "raman_active": true, "kinetic_energy": "S 94%"}, {"frequency_cm-1": 254, "symmetry": "Au (∥ b)", "relative_intensity": 0, "raman_active": false, "kinetic_energy": "S 95%"}, {"frequency_cm-1": 256, "symmetry": "Bg", "relative_intensity": null, "raman_active": true, "kinetic_energy": "S 95%"}, {"frequency_cm-1": 268, "symmetry": "Bg", "relative_intensity": null, "raman_active": true, "kinetic_energy": "S 89%"}, {"frequency_cm-1": 270, "symmetry": "Au (∥ b)", "relative_intensity": 0, "raman_active": false, "kinetic_energy": "S 89%"}, {"frequency_cm-1": 328, "symmetry": "Ag", "relative_intensity": null, "raman_active": true, "kinetic_energy": "S 94%"}, {"frequency_cm-1": 329, "symmetry": "Bu (⊥ b)", "relative_intensity": 0, "raman_active": false, "kinetic_energy": "S 94%"}, {"frequency_cm-1": 341, "symmetry": "Au (∥ b)", "relative_intensity": 0, "raman_active": false, "kinetic_energy": "S 96%"}, {"frequency_cm-1": 341, "symmetry": "Bg", "relative_intensity": null, "raman_active": true, "kinetic_energy": "S 96%"}, {"frequency_cm-1": 382, "symmetry": "Bu (⊥ b)", "relative_intensity": 0, "raman_active": false, "kinetic_energy": "S 98%"}, {"frequency_cm-1": 384, "symmetry": "Ag", "relative_intensity": null, "raman_active": true, "kinetic_energy": "S 98%"}, {"frequency_cm-1": 400, "symmetry": "Au (∥ b)", "relative_intensity": 0, "raman_active": false, "kinetic_energy": "S 99%"}, {"frequency_cm-1": 401, "symmetry": "Bg", "relative_intensity": null, "raman_active": true, "kinetic_energy": "S 99%"}, {"frequency_cm-1": 490, "symmetry": "Ag", "relative_intensity": null, "raman_active": true, "kinetic_energy": "S 100%"}, {"frequency_cm-1": 490, "symmetry": "Bu (⊥ b)", "relative_intensity": 0, "raman_active": false, "kinetic_energy": "S 100%"}, {"frequency_cm-1": 501, "symmetry": "Bg", "relative_intensity": null, "raman_active": true, "kinetic_energy": "S 99%"}, {"frequency_cm-1": 502, "symmetry": "Au (∥ b)", "relative_intensity": 0, "raman_active": false, "kinetic_energy": "S 99%"}, {"frequency_cm-1": 589, "symmetry": "Au (∥ b)", "relative_intensity": 0, "raman_active": false, "kinetic_energy": "B 86%", "motion": "stretches B–S"}, {"frequency_cm-1": 591, "symmetry": "Bg", "relative_intensity": null, "raman_active": true, "kinetic_energy": "B 85%", "motion": "stretches B–S"}, {"frequency_cm-1": 610, "symmetry": "Bu (⊥ b)", "relative_intensity": 100, "raman_active": false, "kinetic_energy": "B 83%, S 17%", "motion": "stretches B–S"}, {"frequency_cm-1": 611, "symmetry": "Ag", "relative_intensity": null, "raman_active": true, "kinetic_energy": "B 83%, S 17%", "motion": "stretches B–S"}, {"frequency_cm-1": 633, "symmetry": "Ag", "relative_intensity": null, "raman_active": true, "kinetic_energy": "B 85%", "motion": "stretches B–S"}, {"frequency_cm-1": 634, "symmetry": "Bu (⊥ b)", "relative_intensity": 41, "raman_active": false, "kinetic_energy": "B 85%", "motion": "stretches B–S"}, {"frequency_cm-1": 677, "symmetry": "Au (∥ b)", "relative_intensity": 26, "raman_active": false, "kinetic_energy": "B 85%, S 15%", "motion": "stretches B–S"}, {"frequency_cm-1": 687, "symmetry": "Bg", "relative_intensity": null, "raman_active": true, "kinetic_energy": "B 84%, S 16%", "motion": "stretches B–S"}, {"frequency_cm-1": 741, "symmetry": "Ag", "relative_intensity": null, "raman_active": true, "kinetic_energy": "B 87%", "motion": "stretches B–S"}, {"frequency_cm-1": 741, "symmetry": "Bu (⊥ b)", "relative_intensity": 29, "raman_active": false, "kinetic_energy": "B 87%", "motion": "stretches B–S"}, {"frequency_cm-1": 750, "symmetry": "Au (∥ b)", "relative_intensity": 0, "raman_active": false, "kinetic_energy": "B 94%", "motion": "stretches B–S"}, {"frequency_cm-1": 753, "symmetry": "Bg", "relative_intensity": null, "raman_active": true, "kinetic_energy": "B 94%", "motion": "stretches B–S"}]}, "structure": {"cell": {"a": 7.128, "b": 11.925, "c": 5.83, "beta": 105.04}, "sites": [["Rb", "4e", 0.2412, 0.0802, 0.2976], ["B", "4e", 0.2084, 0.7317, 0.1839], ["S", "4e", 0.0557, 0.6962, 0.8731], ["S", "4e", 0.31, 0.5972, 0.348], ["S", "4e", 0.4337, 0.6772, 0.6689]], "relaxed_in": "r²SCAN", "starting_structure": "a measured one from the Crystallography Open Database"}, "ground_state": {"method": "r²SCAN", "program": "dft", "energy_above_hull_meV_per_atom": 0, "magnetic_order": "none"}, "notes_on_the_results": {"notes": ["The Born charges, as means over directions and each element's atoms, are 1.32 for Rb, 1.30 for B and −0.87 for S. A line's dipole needn't follow from the mean Born charges, since their principal values run from 0.74 to 2.24 for B and from −2.09 to −0.32 for S."]}, "run_times": {"this_property": ["r²SCAN DFPT Γ-point phonons, permittivity and Born charges with their ground state (20 atoms, 40 k-points, further k-points of its own for the field's response): 43 s on 16 vCPUs (AMD EPYC)."]}}